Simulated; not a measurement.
{"formula": "HfTaNb3", "space_group": "Cmcm", "property": "relaxed structure and formation energy", "method": {"name": "r²SCAN", "program": "dft", "known_error": "On alloys and other crystals with few anions or none in our tests, it missed measured formation enthalpies by 0.05 eV per atom and volumes by 1.5% on average. Its competing phases and elements may have used any of our builds. Put on one zero, their energies agreed within 0.13 meV per atom in nine of ten, but about one magnetic run in fifty ended in another state."}, "notes": ["A learned potential took the relaxation's first steps, and DFT finished it. No distortion of lower symmetry was looked for, except any that an order of spins or orbitals brings, so the crystal may be unstable against one.", "The values with spin–orbit coupling rest on a further run, with no atom moved. All the others leave it out.", "The hull is built from a list of measured and predicted phases of these elements, in the same method. Most of those were relaxed by a learned potential and then loosely by DFT, which in a few left the potential's cell as it was.", "In our tests the cohesive energies of 22 transition metals missed by 0.4 eV per atom on average, and a compound carries its elements' errors in proportion.", "The states at the Fermi level are averaged over about 0.1 eV.", "A label such as Nb1 counts that element's sites, in the structure's order.", "The formation energy is relative to hcp Hf, bcc Ta and bcc Nb.", "Our list of phases has no other structure of this formula, so none was compared."], "values": {"formation_energy_eV_per_atom": 0.06, "energy_above_hull_meV_per_atom": 63, "cohesive_energy_eV_per_atom": 6.66, "band_gap_eV": 0.0, "states_at_fermi_level_per_eV_per_atom": 1.45, "unenhanced_sommerfeld_coefficient_mJ_per_K2_per_mol_of_atoms": 3.41, "density_g_per_cm3": 11.28, "volume_Å3_per_atom": 18.79, "magnetic_order": "none", "formation_energy_with_spin_orbit_eV_per_atom": 0.056, "band_gap_with_spin_orbit_eV": 0.0, "states_at_fermi_level_with_spin_orbit_per_eV_per_atom": 1.44, "dimensions_of_bonding": 3, "is_polar": false, "nearest_neighbours_Å": {"Ta–Nb": 2.83, "Nb–Nb": 2.87, "Hf–Nb": 2.9}, "neighbours": {"Hf": "11 Nb at 2.90 to 3.50 Å, 2 Hf at 2.99 Å and 1 Ta at 3.29 Å", "Ta": "9 Nb (8 at 2.83 to 2.88 and 1 at 3.31 Å), 1 Hf at 3.29 Å and 4 Ta at 3.34 Å", "Nb1": "7 Nb (6 at 2.87 to 3.02 and 1 at 3.55 Å), 6 Hf (2 at 2.99 and 4 at 3.34 Å) and 1 Ta at 3.31 Å", "Nb2": "4 Ta (2 at 2.83 and 2 at 2.88 Å), 8 Nb at 2.90 to 3.55 Å and 2 Hf at 2.90 Å", "Nb3": "4 Ta (2 at 2.86 and 2 at 2.88 Å), 7 Nb (2 at 2.87, 1 at 3.24 and 4 at 3.34 Å) and 3 Hf (2 at 2.90 and 1 at 3.50 Å)"}, "lowest_mixture_of_other_formulas": [{"formula": "Ta3Nb13", "space_group": "Amm2", "share_of_atoms": 0.565, "formation_energy_eV_per_atom": -0.003, "structure_is_from": "Alexandria"}, {"formula": "Ta2Nb3", "space_group": "C2/m", "share_of_atoms": 0.235, "formation_energy_eV_per_atom": -0.005, "structure_is_by_analogy": true}, {"formula": "Hf", "share_of_atoms": 0.2}], "energy_above_that_mixture_meV_per_atom": 63}, "structure": {"cell": {"a": 4.698, "b": 16.889, "c": 4.736}, "sites": [["Hf", "4c", 0, 0.0539, 0.25], ["Ta", "4c", 0, 0.2484, 0.25], ["Nb", "4c", 0, 0.4445, 0.25], ["Nb", "4c", 0, 0.655, 0.25], ["Nb", "4c", 0, 0.8467, 0.25]], "relaxed_in": "r²SCAN", "before_relaxation": {"source": "a calculated one from the Alexandria database", "space_group": "Cmcm", "cell": {"a": 4.716, "b": 16.851, "c": 4.764}, "sites": [["Hf", "4c", 0, 0.0536, 0.25], ["Ta", "4c", 0, 0.2489, 0.25], ["Nb", "4c", 0, 0.4453, 0.25], ["Nb", "4c", 0, 0.6542, 0.25], ["Nb", "4c", 0, 0.8469, 0.25]]}}, "notes_on_the_results": {"notes": ["No lower state came from starting with parallel or opposed spins."]}, "run_times": {"relaxation_and_ground_state": ["The learned potential PET-MAD, first guess at the structure, which DFT may not use (10 atoms): 11 s on 4 vCPUs (AMD EPYC).", "r²SCAN single point, 19 runs (10 atoms): from 19 s (48 k-points, spin-polarised) to 85 s (216 k-points, spin-polarised, light settings) on 4 vCPUs (Intel Xeon), summing to 18 min.", "r²SCAN relaxation, 2 runs (10 atoms): 15 s (216 k-points, 6 steps) and 27 s (540 k-points, 5 steps) on 16 vCPUs (Intel Xeon).", "r²SCAN single point with band energies (10 atoms, 280 k-points, bands at 214 k-points): 22 s on 16 vCPUs (Intel Xeon).", "r²SCAN single point with density of states (10 atoms, 100 k-points, 800-point k-mesh for the density of states): 14 s on 16 vCPUs (Intel Xeon).", "r²SCAN+SOC single point with density of states (10 atoms, 100 k-points, 800-point k-mesh for the density of states): 56 s on 16 vCPUs (Intel Xeon).", "Together these used 1.8 vCPU-hours."]}}